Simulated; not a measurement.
{"formula": "Sr2Sb2O2Se3", "space_group": "C2/m", "property": "orbital make-up of the electronic states", "method": {"name": "r²SCAN, with Löwdin's projections of the states", "program": "our DFT code", "known_error": "In our tests on 61 crystals, our DFT code and VASP agreed within 0.05 eV on a centre and 1 point on a share nine times in ten, but another choice of orbitals often changes a share by 10 to 60% of itself, and typically moves a centre by 0.1 eV, or by 0.3 for an early metal's d and 0.7 for a metal's p."}, "notes": ["Our DFT code projects the states on free atoms' orbitals, made orthogonal by Löwdin's method, and our own script averages over energy, so counts and shares are approximate.", "A shell's centre is the mean energy of the middle 80% of its filled states, over all its element's atoms, and its marks are the means around their 10% and 90% points. Its count includes its share of the bonds, so a formally empty shell has one too.", "What a shell has below the lowest energy that is counted, as in the 2s bands of N, O and F, is left out, so its count can be short.", "Energies are from the valence-band top, and states are counted down to −12 eV, or −17 for Sb 5s. A shell may have gaps between its marks, so its centre is a mean and needn't be a level. Weight in a distant band can pull a mark far out, and the centre too.", "The shares of the highest filled and the lowest empty state are means over any states that are degenerate with them. Those within 0.3 eV can differ, since a flatter band nearby can outweigh that state.", "The rest of the states lies in shells that aren't named, such as most elements' outer s, or in no orbital, as between the atoms. Most metals' empty p shells aren't projected on, so their neighbours' counts and shares take in part of that weight.", "The empty d shell of Sr is projected on for the shares, and not for the counts.", "The d shell of Sr is wide enough to take in part of the neighbours' states, so its weight in the filled states can be too high.", "These states are calculated without spin–orbit coupling, which would split Sb 5p and Se 4p.", "The remaining notes are on the crystal's structure and ground state.", "A measured crystal that otherwise matches it is reported with a distortion to a lower symmetry, which the calculated one lacks."], "caution": "The crystal's structure or ground state is in some doubt; see the notes after the results.", "values": {"filled_shells": {"Sb 5s": {"electrons_per_atom": 1.7, "centre_eV": -8.27, "lower_mark_eV": -11.4, "upper_mark_eV": -1.8}, "Sb 5p": {"electrons_per_atom": 1.9, "centre_eV": -4.29, "lower_mark_eV": -5.5, "upper_mark_eV": -1.9}, "O 2p": {"electrons_per_atom": 5.2, "centre_eV": -4.01, "lower_mark_eV": -5.9, "upper_mark_eV": -2.4}, "Se 4p": {"electrons_per_atom": 4.8, "centre_eV": -2.71, "lower_mark_eV": -5.4, "upper_mark_eV": -1.3}}, "shares_within_0.3_eV_of_the_valence_band_top_percent": {"Se 4p": 69, "Sb 5s": 15, "Sb 5p": 8, "Sr 4d": 3, "O 2p": 2, "the rest": 3}, "shares_within_0.3_eV_of_the_conduction_band_bottom_percent": {"Sb 5p": 58, "Se 4p": 13, "Sr 4d": 7, "O 2p": 4, "the rest": 18}, "shares_of_the_highest_filled_state_percent": {"Se 4p": 71, "Sb 5s": 15, "Sb 5p": 4, "Sr 4d": 4, "O 2p": 2, "the rest": 4}, "shares_of_the_lowest_empty_state_percent": {"Sb 5p": 64, "Se 4p": 7, "O 2p": 5, "Sr 4d": 4, "the rest": 19}}, "structure": {"cell": {"a": 13.394, "b": 4.036, "c": 9.561, "beta": 123.43}, "sites": [["Sr", "4i", 0.1021, 0, 0.3938], ["Sb", "4i", 0.3082, 0, 0.8553], ["O", "4i", 0.3137, 0, 0.6547], ["Se", "2a", 0, 0, 0], ["Se", "4i", 0.3686, 0, 0.2966]], "relaxed_in": "r²SCAN", "starting_structure": "a calculated one from the Alexandria database"}, "ground_state": {"method": "r²SCAN", "program": "our DFT code", "energy_above_hull_meV_per_atom": 0, "magnetic_order": "none"}, "notes_on_the_results": {"notes": ["The remaining notes are on the crystal's structure and ground state.", "Without spin–orbit coupling, a narrow gap in r²SCAN of a compound of Sb, Te, Hg or Tl can be too wide as well as too narrow."]}, "run_times": {"this_property": ["Our DFT code, r²SCAN single point with density of states, 2 runs (9 atoms, 8×8×8 k-mesh, 15×15×15 k-mesh for the density of states): 78 s to 1.9 min each on 16 vCPUs (AMD EPYC).", "Of these, the runs added for the analysis of the shells (methods run: r²SCAN) used 21 vCPU-minutes.", "Of these, the runs added for the analysis of the band edges (methods run: r²SCAN) used 30 vCPU-minutes.", "A calculation may also rest on runs that weren't added for it."]}}